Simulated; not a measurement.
{"formula": "Y4Te3S", "space_group": "Cmmm", "property": "optical response and colour of a metal", "method": {"name": "r²SCAN+rVV10", "program": "dft", "known_error": "In our tests on 21 metals, its reflectance near 633 nm missed the measured one by 4 percentage points in the median, but by 19 to 28 in copper, TiN and AuAl₂, and in an earlier test by 38 in VN."}, "notes": ["The spectrum is that of independent particles, without local fields or spin–orbit coupling. The free electrons' damping isn't calculated, but taken as 0.1 eV. The transitions between bands are smeared by 0.1 eV, and their lifetimes, which would smooth peaks and dips, are left out.", "A reflectance is a flat surface's at normal incidence, and the colour is that of its mirror reflection in daylight. They and ε are means over polarisations. The film is free-standing and has that mean ε, and the sunlight is AM1.5G. The sphere is far smaller than the wavelength, and a value for a range is a mean over photon energy. The dip is the lowest clear local minimum from 390 to 750 nm, and its place is only rough.", "The lowest plasmon is taken as the first energy at which ε₁ rises through zero with an ε₂ under 2, or under 5 if that zero is sharp. The strongest peak of energy loss can lie far higher. Over 8 eV ε₁ often grazes zero, so the plasmon can be many eV wide, and another zero could have counted. Its energy hasn't been tested against measurement."], "structure": {"cell": {"a": 8.584, "b": 12.045, "c": 4.183}, "sites": [["Y", "4g", 0.2125, 0, 0], ["Y", "4j", 0, 0.2245, 0.5], ["Te", "2c", 0.5, 0, 0.5], ["Te", "4e", 0.25, 0.25, 0], ["S", "2d", 0, 0, 0.5]], "relaxed_in": "r²SCAN+rVV10", "starting_structure": "a calculated one from the Alexandria database"}, "values": {"unscreened_plasma_energy_of_free_electrons_eV": 2.48, "least_unscreened_plasma_energy_over_polarisations_eV": 1.72, "polarisation_of_plasmon_and_onset": "along c", "lowest_plasmon_eV": 16.17, "interband_onset_eV": null, "reflectance_percent": {"450 nm": 23, "550 nm": 33, "633 nm": 45, "650 nm": 46}, "permittivity_at_633_nm": {"ε1": -1.6, "ε2": 8.5}, "dip_in_reflectance": {"wavelength_nm": 400, "reflectance_percent": 20}, "interband_ε2": {"0.5 eV": 36, "0.75 eV": 19, "1 eV": 25, "1.25 eV": 18, "1.5 eV": 13, "2 eV": 7.8, "3 eV": 4.1, "5 eV": 8.2}, "plasmonic_quality_−ε1/ε2_at_633_nm": 0.18, "colour_CIELAB": {"L*": 65, "a*": 5, "b*": 16, "C*": 17}, "sunlight_absorbed_by_an_opaque_piece_percent": 54, "daylight_through_a_10_nm_film_percent": 53, "width_of_hyperbolic_range_eV": 0.0, "absorption_of_a_small_sphere_in_water_um2_per_um3": {"400 to 700 nm": 25, "700 to 1350 nm": 9.6}, "mean_interband_ε2_from_800_to_2500_nm": 20}, "ground_state": {"method": "r²SCAN+rVV10", "program": "dft", "energy_above_hull_meV_per_atom": 54, "magnetic_order": "none"}, "notes_on_the_results": {"notes": ["The free electrons' plasma energy is 2.48 eV (1.7 along a, 2.1 along b and 3.3 along c). The plasmon is given for light polarised along c, where the crystal conducts best. That polarisation's ε₁ first rises through zero at 2.18 eV, but with an ε₂ of 4.3 that is too damped to count as a plasmon. With such a loss a zero counts only if its width is under a fifth of its energy, and this one's width is 1.39 eV. The lowest zero that is sharp, or has little loss, is the plasmon at 16.17 eV.", "Up to 8 eV, the mean ε₂ of the transitions between bands has a local peak of 8.6 at 5.6 eV. For light polarised along c, the ε₂ of the transitions between bands is already over 1 at 0.3 eV, the lowest energy that is looked at, so no onset is given. A clear window, in which it stays under 1 just above the plasmon, is looked for only where the plasmon lies under 5 eV.", "At 633 nm, depending on the polarisation, it reflects 46% along a, 45% along b and 43% along c, a contrast of 4 points by the unrounded values.", "Between 0.5 and 5 eV, a small sphere of it in water absorbs with its most prominent peak at 2.08 eV, where its cross-section for each volume is 28 μm² per μm³ and ε is −0.86 + 4.3i for the polarisation that absorbs most. By 5 eV that cross-section has risen further, to 40. The sphere's plasmon needs ε₁ near −3.5 and a small ε₂.", "From 0.54 eV to 1.86 eV, ε₁ is negative for one polarisation and positive for another, and that is the widest of several such stretches. But to count as hyperbolic it has to be larger in size than ε₂ in both, and no such range is 0.05 eV wide. Within that stretch it comes nearest at 0.69 eV, where ε is 15 + 17i along a, 4.6 + 24i along b and −43 + 20i along c."]}, "run_times": {"this_property": ["r²SCAN+rVV10 single point with independent-particle optics (8 atoms, 288 k-points, 144-point k-mesh for the optics, 130 bands, k·p interpolation between the k-points): 2.1 min on 4 vCPUs (Intel Xeon)."]}}